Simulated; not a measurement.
{"formula": "ZnAs2", "space_group": "P2_1/c", "property": "point defect", "of": {"defect": "C on As's site", "site": ["As", "4e", 0.067, 0.7442, 0.8924]}, "method": {"name": "r²SCAN supercell at one k-point, searched from several starting structures in PBEsol, corrected for its size, and set against HSE06's band edges", "program": "VASP 6.6.1, with our DFT code for the band edges and the permittivity, and pydefect 0.10.1 for the correction", "known_error": "Twenty-four acceptors' levels were 0.26 eV from measured ones on average, and mostly too deep; formation energies were 0.5 eV off for Schottky and Frenkel pairs, nearly all in halides, and a like calculation of neutral oxygen vacancies was 0.8 eV off."}, "caution": "Some of these results are doubtful; see the notes after them.", "values": {"host_band_gap_eV": 0.91, "stable_charges": [0, -1], "transition_levels": [{"charges": "0/-1", "above_valence_band_eV": 0.07, "below_conduction_band_eV": 0.84, "kind": "probably a shallow acceptor"}], "formation_energy_with_fermi_level_at_valence_band_top_eV": {"0": 2.57, "-1": 2.64}, "formation_energy_with_fermi_level_in_mid_gap_eV": 2.19, "growth_for_these_energies": {"favours_the_defect": "most", "chemical_potentials_from_elements_at_0_K_eV": {"C": 0.0, "As": -0.23}, "in_equilibrium_with": ["elemental C", "solid Zn₃As₂ from the Materials Project"]}, "unpaired_electrons": {"0": 1, "-1": 0}}, "structure": {"cell": {"a": 9.274, "b": 7.69, "c": 8.015, "beta": 102.48}, "sites": [["Zn", "4e", 0.0817, 0.2493, 0.3946], ["Zn", "4e", 0.3888, 0.6002, 0.2232], ["As", "4e", 0.067, 0.7442, 0.8924], ["As", "4e", 0.2377, 0.5127, 0.4329], ["As", "4e", 0.2434, 0.5082, 0.9364], ["As", "4e", 0.3852, 0.5759, 0.7194]], "relaxed_in": "r²SCAN", "starting_structure": "a measured one from the Crystallography Open Database"}, "ground_state": {"method": "r²SCAN", "program": "our DFT code", "energy_above_hull_meV_per_atom": 0, "magnetic_order": "none"}, "notes_on_the_results": {"notes": ["Charges from +1 to −1 were calculated, in a supercell of 48 atoms whose images lie 10.9 Å apart. There, at one mean-value k-point, away from Γ, VASP relaxed nine defect structures with PBEsol, and then, with r²SCAN, the best at each charge that the defect held. A relaxation stops, often at its first step in the second functional, once it is predicted to gain under 4 meV more in the first or 8 meV in the second, and that gain is counted. One that runs out of steps may have up to 50 meV left. The size correction (after Kumagai and Oba) uses a static permittivity of 11.2 to 12.5 by axis, from our DFT code's perturbation theory with r²SCAN. That functional gives this crystal a direct gap of only 0.52 eV, so the permittivity is a rough one, from a coarse k-mesh that avoids the points of high symmetry. Of three sites it is on the one that is lowest at a charge of −1, by 0.42 and 0.51 eV in PBEsol. Its other charges were started only there, and on another site its levels may differ. Of the four sites that As has, only three were calculated.", "Aligned by the mean electrostatic potential, HSE06's valence-band top lies 0.19 eV below r²SCAN's, and its conduction-band bottom 0.22 eV above r²SCAN's, whose gap is 0.51 eV with the supercell's settings. Unless it is said below, a deep level stays put while those edges move, so its depth changes by that edge's shift.", "At a charge of 0 the hole has a wide orbital made of the band's own states, so that hole's energy is counted from the valence-band top, and moves with it from r²SCAN to HSE06.", "At a charge of −1, it has 2 As at 1.98 Å and 2 Zn at 2.02 Å, where As had 2 Zn at 2.41 Å and 2 As at 2.42 Å. At a charge of 0, with one unpaired electron and 44% of the atoms' spin on one C and six As, it has 2 As at 1.98 Å and 2 Zn at 2.03 Å, where As had 2 Zn at 2.41 Å and 2 As at 2.42 Å.", "With the Fermi level at the valence-band top, the formation energy is 2.74 eV at a charge of +1. By these runs that charge is never stable, and in a larger cell the defect may not keep it.", "The level (0/−1) is probably shallow, since nearly all of its depth is the correction for the cell's size. Only the nearest neighbours are listed, so longer bonds may be left out.", "The remaining notes are on the crystal's structure and ground state.", "At its size, the gap in r²SCAN is typically 20 to 40% too narrow, by our tests, and can be under half the real one."]}, "run_times": {"this_property": ["Our DFT code, r²SCAN single point (24 atoms, 3×3×3 k-mesh): 22 s on 4 vCPUs (AMD EPYC).", "Our DFT code, HSE06 single point with band energies (24 atoms, 30 k-points, bands at 2 k-points): 3.9 min on 32 vCPUs (AMD EPYC).", "Our DFT code, r²SCAN single point with band energies (24 atoms, 36 k-points, bands at 4 k-points): 10 s on 16 vCPUs (AMD EPYC).", "Our DFT code, r²SCAN DFPT permittivity and Born charges with their ground state (24 atoms, 18 k-points): 9.9 min on 16 vCPUs (AMD EPYC).", "Our DFT code, r²SCAN DFPT Γ-point phonons with their ground state (24 atoms, 18 k-points): 60 min on 16 vCPUs (AMD EPYC).", "pydefect, finite-size charge corrections, 9 runs: 2 to 3 s each on 4 vCPUs (AMD EPYC), summing to 21 s.", "Its runs, timed or not, include those on the perfect crystal, and any on an element, but not those behind its hull of competing phases."]}}